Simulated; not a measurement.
{"material": "amorphous Al₅₈Sc₄₂ oxide", "family": "amorphous high-κ oxides", "design": {"base": "Al", "second": "Sc", "second_percent": 42, "third": null, "third_percent": 0, "fourth": null, "fourth_percent": 0, "nitrogen": 0}, "nominal_atomic_percent": {"Al": 23.2, "O": 60.0, "Sc": 16.8}, "method": "One cell of this glass, which learned potentials quenched from the melt and DFT then relaxed. One cell's values scatter about the glass's. Springs kept the hot anions from pairing. So fast a quench leaves more disorder than a real glass has, and the composition may really crystallise or unmix. VASP then calculated the cells in r²SCAN+rVV10 at one k-point, without spin. A cell counts as relaxed if no force is over 0.15 eV/Å. A learned potential proposes how the ions follow a strain or a field, and directions in which it slides are pinned. That can leave one cell's modulus a fifth too high. The moduli are Voigt's averages, an upper bound. Neighbours are counted within 1.32 times the cation's usual distance to its three nearest anions, and their means are over the cations. The mean bond length averages each kind of bond's median. The formation energy is from the elements' crystals and molecules, whose runs had their own cutoff and k-meshes, with no correction. The electrons' responses are plain r²SCAN's. The spectrum is of independent electrons on a finer mesh, with the empty bands raised by HSE06's shift. Tauc's line is fitted where α is 30,000 to 200,000 per cm, and no gap is given where it ends well below the cells' lowest transitions. The index is at 633 nm, from ε∞ in a finite field, with that spectrum's dispersion.", "check_against_measurements": {"summary": "Against measurements on dense films and bulk glasses of oxides and oxynitrides, this method's mean error, and its root-mean-square error in a change, were: density 1% low and 5% (45 cases); Young's modulus 18% low and 21% (29 cases); index 1% high and 3% (34 cases); dielectric constant κ 3% low and 37% (76 cases); Tauc gap 13% low and 23% (31 cases, and 1 with no value). Over amorphous materials of all sorts, they were 1% high and 2% for 50 bond lengths, and 1% high and 13% for 53 coordination numbers. No formation energy or thermal conductivity was compared.", "properties": {"density": {"bar": "met", "least_change_taken_as_resolved": "12%"}, "Young's modulus": {"bar": "missed, with an error in a change of 21% (23% among films), against a bar of 11% and 64% for predicting no change", "least_change_taken_as_resolved": "26%"}, "refractive index": {"bar": "missed, with an error in a change of 4.1% among films, against a bar of 3.5% and 19% for predicting no change", "least_change_taken_as_resolved": "7%"}, "dielectric constant κ": {"bar": "missed, with an error in a change of 37% (45% among films), against a bar of 15% and 90% for predicting no change", "least_change_taken_as_resolved": "57%"}, "Tauc gap": {"bar": "missed, with an error in a change of 23%, against a bar of 9% and 39% for predicting no change", "least_change_taken_as_resolved": "26%"}, "mean bond length": {"bar": "missed, with an error in a change of 2.7% among films, against a bar of 2% and 22% for predicting no change", "least_change_taken_as_resolved": "4%"}, "mean coordination number": {"bar": "missed, with an error in a change of 13% (15% among films), against a bar of 10% and 69% for predicting no change", "least_change_taken_as_resolved": "17%"}}}, "atoms_in_the_cell": {"Al": 23, "O": 60, "Sc": 17}, "density_g_per_cm3": 3.485, "youngs_modulus_gpa": 144.164, "mean_coordination": 5.15, "mean_bond_length_angstrom": 1.961, "formation_energy_ev_per_atom": -3.476, "static_dielectric_constant": 12.697, "refractive_index": 1.869, "tauc_gap_ev": 5.882, "bulk_modulus_gpa": 110.665, "shear_modulus_gpa": 56.188, "electronic_dielectric_constant": 3.413, "hse06_gap_between_levels_at_gamma_ev": 5.355, "failures": [], "structure_from_the_learned_potential": {"cubic_cell_side_angstrom": 10.398, "positions_angstrom": {"Al": [[6.817, 9.735, 8.673], [7.388, 0.731, 3.134], [3.038, 5.66, 7.044], [6.432, 2.059, 10.291], [0.855, 5.7, 4.867], [2.126, 3.031, 5.39], [0.522, 8.681, 5.628], [5.152, 3.897, 8.187], [1.396, 3.049, 8.487], [1.11, 6.371, 1.567], [5.342, 9.703, 4.404], [7.15, 3.382, 2.569], [0.259, 1.065, 4.142], [8.416, 6.828, 5.394], [8.361, 9.969, 5.757], [0.947, 6.155, 9.043], [3.986, 4.286, 3.207], [5.032, 10.114, 1.12], [6.274, 5.406, 0.265], [3.75, 7.178, 0.617], [4.766, 0.573, 7.14], [0.266, 9.253, 8.886], [1.606, 0.86, 6.967]], "O": [[10.165, 2.406, 0.719], [8.005, 2.209, 9.473], [1.458, 7.36, 5.02], [10.005, 7.395, 1.611], [5.319, 9.386, 7.743], [7.314, 6.75, 1.015], [6.957, 6.703, 6.302], [7.18, 8.081, 9.05], [5.745, 10.394, 2.741], [0.806, 5.49, 3.125], [3.62, 2.909, 4.347], [2.294, 2.597, 7.077], [1.888, 9.576, 9.52], [0.296, 1.645, 8.1], [0.328, 4.477, 8.714], [2.485, 7.509, 1.929], [7.286, 9.779, 4.411], [4.96, 8.382, 1.285], [0.801, 9.544, 7.136], [5.383, 2.158, 7.632], [2.208, 2.574, 9.957], [7.809, 3.13, 6.57], [9.579, 5.486, 5.443], [9.184, 8.37, 5.855], [0.454, 9.641, 4.178], [3.133, 0.139, 7.391], [2.075, 6.008, 0.044], [3.738, 5.813, 3.983], [5.163, 4.436, 6.386], [8.761, 3.985, 3.089], [9.032, 9.937, 9.356], [7.589, 0.082, 7.245], [7.5, 4.297, 0.937], [10.216, 7.524, 9.228], [1.897, 6.827, 7.755], [9.184, 0.817, 2.928], [1.389, 1.461, 2.646], [2.753, 3.879, 2.001], [7.995, 9.354, 1.573], [7.986, 6.952, 3.665], [4.209, 6.929, 6.583], [5.359, 7.919, 4.117], [9.407, 1.046, 5.594], [0.189, 10.044, 0.975], [3.572, 0.614, 1.384], [6.049, 0.297, 10.087], [10.265, 5.009, 0.934], [3.479, 4.595, 8.419], [6.213, 5.301, 8.884], [5.208, 3.261, 10.041], [3.534, 9.627, 4.15], [5.19, 0.75, 5.438], [7.116, 1.84, 1.567], [7.193, 2.264, 4.077], [5.777, 4.281, 3.288], [1.777, 1.157, 5.191], [4.657, 5.645, 0.926], [2.033, 4.8, 5.822], [0.493, 3.083, 4.444], [4.178, 7.542, 9.331]], "Sc": [[6.631, 8.079, 2.5], [5.798, 7.101, 7.989], [8.716, 1.696, 7.604], [8.786, 5.784, 2.202], [3.147, 7.705, 3.796], [3.1, 8.615, 8.104], [9.257, 3.818, 10.134], [1.795, 0.818, 0.535], [5.424, 6.061, 5.131], [8.618, 8.058, 10.397], [3.159, 1.027, 3.468], [9.873, 9.179, 2.536], [3.365, 4.17, 0.092], [5.883, 2.719, 5.615], [8.953, 3.39, 4.989], [8.962, 0.808, 0.665], [0.698, 3.478, 2.328]]}}, "structure_relaxed_by_dft": {"cubic_cell_side_angstrom": 10.376, "positions_angstrom": {"Al": [[6.938, 9.67, 8.646], [7.437, 0.662, 3.04], [3.011, 5.651, 7.032], [6.361, 2.026, 10.221], [0.878, 5.689, 4.838], [2.135, 3.006, 5.389], [0.518, 8.634, 5.672], [5.148, 3.889, 8.171], [1.292, 3.026, 8.504], [1.051, 6.406, 1.58], [5.329, 9.73, 4.38], [7.143, 3.328, 2.556], [0.298, 1.055, 4.144], [8.384, 6.758, 5.44], [8.375, 9.928, 5.68], [0.923, 6.173, 9.068], [3.988, 4.269, 3.207], [5.048, 10.057, 1.09], [6.246, 5.461, 0.321], [3.714, 7.171, 0.65], [4.823, 0.54, 7.144], [0.271, 9.358, 9.049], [1.612, 0.825, 6.967]], "O": [[10.068, 2.504, 0.684], [7.944, 2.254, 9.421], [1.481, 7.345, 5.021], [9.937, 7.454, 1.786], [5.363, 9.333, 7.76], [7.295, 6.776, 1.085], [6.947, 6.659, 6.379], [7.165, 7.992, 9.095], [5.751, 10.373, 2.711], [0.826, 5.448, 3.096], [3.631, 2.902, 4.368], [2.183, 2.589, 7.088], [2.011, 9.588, 9.479], [0.266, 1.55, 8.186], [0.28, 4.491, 8.705], [2.416, 7.566, 1.928], [7.312, 9.706, 4.329], [4.945, 8.336, 1.355], [0.766, 9.529, 7.18], [5.399, 2.149, 7.62], [2.168, 2.601, 9.946], [7.807, 3.114, 6.514], [9.58, 5.449, 5.392], [9.157, 8.309, 5.843], [0.414, 9.601, 4.208], [3.169, 0.116, 7.307], [2.054, 5.987, 0.091], [3.773, 5.824, 3.937], [5.187, 4.426, 6.375], [8.782, 3.922, 3.042], [8.804, 9.941, 9.271], [7.552, 0.069, 7.134], [7.439, 4.32, 0.982], [10.237, 7.589, 9.342], [1.862, 6.806, 7.751], [9.242, 0.86, 2.867], [1.364, 1.3, 2.556], [2.76, 3.775, 2.019], [8.035, 9.415, 1.637], [7.745, 6.758, 3.771], [4.188, 6.918, 6.578], [5.323, 7.952, 4.178], [9.408, 1.06, 5.561], [0.142, 10.023, 0.596], [3.637, 0.659, 1.325], [6.075, 0.252, 10.053], [10.155, 5.13, 0.895], [3.482, 4.6, 8.397], [6.204, 5.273, 8.926], [5.14, 3.22, 10.014], [3.527, 9.663, 4.062], [5.225, 0.746, 5.439], [7.106, 1.826, 1.513], [7.222, 2.186, 4.035], [5.769, 4.177, 3.32], [1.801, 1.14, 5.177], [4.621, 5.632, 0.977], [2.046, 4.779, 5.788], [0.538, 3.031, 4.367], [4.147, 7.511, 9.347]], "Sc": [[6.646, 8.1, 2.596], [5.773, 7.074, 8.014], [8.668, 1.662, 7.569], [8.724, 5.776, 2.278], [3.166, 7.722, 3.787], [3.118, 8.579, 8.063], [9.134, 3.917, 10.092], [1.88, 0.814, 0.45], [5.456, 6.068, 5.124], [8.581, 8.072, 0.072], [3.173, 1.072, 3.387], [10.062, 9.333, 2.406], [3.353, 4.17, 0.091], [5.875, 2.715, 5.555], [8.958, 3.306, 4.936], [8.882, 0.902, 0.562], [0.672, 3.459, 2.279]]}}, "run_times": ["melt and quench on the learned potential PET-MAD-S 1.6 (with VASP's single points, to correct its pressure), 6 runs (100 atoms): 6,770 to 10,645 s each on 4 vCPUs (AMD EPYC, Intel Xeon).", "r²SCAN+rVV10 relaxation in VASP, 6 runs (100 atoms): 331 to 3,418 s each on 16 vCPUs (AMD EPYC, Intel Xeon).", "r²SCAN response to a field in VASP, 4 runs (100 atoms): 546 to 1,874 s each on 16 vCPUs (AMD EPYC, Intel Xeon).", "r²SCAN+rVV10 force constants in VASP, 4 runs (100 atoms): 447 to 1,649 s each on 16 vCPUs (AMD EPYC, Intel Xeon).", "r²SCAN+rVV10 elastic constants in VASP, 6 runs (100 atoms): 701 to 1,746 s each on 16 vCPUs (AMD EPYC).", "HSE06 levels in VASP, 4 runs (100 atoms): 150 to 205 s each on 16 vCPUs (AMD EPYC, Intel Xeon).", "r²SCAN optical spectrum in VASP, 4 runs (100 atoms): 664 to 1,206 s each on 16 vCPUs (AMD EPYC)."]}